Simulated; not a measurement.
{"material": "amorphous SiO₂/largely crystalline HfO₂ with an oxide layer of 75% Sr and 25% In", "family": "dipole layers between amorphous silica and largely crystalline hafnia", "design": {"dopant": "Sr", "codopant": "In", "share": 25}, "added_cations_1e14_per_cm2": {"In": 1.81, "Sr": 5.44}, "method": "Learned potentials made this structure. NEP89 quenched the two films, and PET-MAD relaxed them, and then, with every mass set to 25 u, melted the middle of the stack at 5000 K, held it at 3200 K for 4.5 ps, cooled it to 1400 K in 9 ps and then to 100 K, and relaxed it. r²SCAN at 500 eV (PAW, Γ point, dipole correction) then relaxed it for up to 12 steps, towards 0.12 eV/Å. Atoms tagged 0 stayed where the potentials put them, and those tagged 2 moved as one body. The undoped stacks' and crystalline oxides' values were calculated beforehand in the DFT code, with the same PAW files. A threshold shift is the vacuum step of a blank, which is the same stack with a layer of HfO₂, less this stack's.", "check_against_measurements": "This method missed its check: for six elements, differences between mean shifts were 0.32 V off, where 0.25 was allowed and predicting no change gives 0.44. That supports a large change's direction, and not its size. The other quantities are unchecked. No measured shift was compared for In. Measured with Sr alone, in other stacks: the most negative of five caps of unknown dose (Kirsch et al., Applied Physics Letters, 2008), whose shifts were 0.25 to 0.6 V in size (Sivasubramani et al., VLSI Symposium 2007).", "limits": "There is no silicon channel, gate metal or fixed charge, and the layer was put at the interface by hand. The potentials have no explicit long-range electrostatics. PET-MAD's energies favour large dipoles more than r²SCAN's do, so it probably exaggerates differences between layers. The slab's free faces can set its gap. The melt's height is fixed by an assumed volume for each oxide, which the added thickness mostly repeats.", "note": "This is one small glass. Its step scatters from glass to glass by 0.6 to 1.2 V, depending on the layer, so only the mean of many is a prediction. A state's shares are as the DFT code divides it among the atoms, and another division would give other shares.", "zero_of_the_shifts": "The blank only adds HfO₂ to HfO₂, which should shift nothing, yet its vacuum step lies 0.26 ± 0.05 V from that of the stack with no layer, for an unknown cause. So the zero of these shifts is unsure by about that much, and those from the blank were mostly more negative than the measured ones.", "threshold_shift_of_all_cells_V": {"mean": -1.067, "standard_error": 0.08, "cells": 127, "mean_from_the_stack_with_no_layer": -0.805}, "r2SCAN": {"vacuum_step_hafnia_less_silica_eV": -0.786, "slab_gap_eV": 3.276, "highest_filled_state_shares": {"Si": 0.0, "O": 0.95, "Hf": 0.04, "Sr": 0.01, "In": 0.0}, "lowest_empty_state_shares": {"Si": 0.06, "O": 0.57, "Hf": 0.03, "Sr": 0.05, "In": 0.3}, "threshold_shift_V": -1.146, "largest_force_left_eV_per_angstrom": 0.446, "dopants": {"In": {"effective_coordination_number": 4.98, "oxygen_bond_angstrom": 2.136, "share_of_its_oxygens_on_Si": 0.7, "share_of_its_oxygens_on_Hf": 0.4}, "Sr": {"effective_coordination_number": 5.62, "oxygen_bond_angstrom": 2.581, "share_of_its_oxygens_on_Si": 0.57, "share_of_its_oxygens_on_Hf": 0.5}}, "Si_O_Si_bridges": 42, "oxygens_on_one_Si": 12, "O_O_bonds": 0}, "structure_from_the_learned_potentials": {"cell_angstrom": [10.5, 10.5, 29.0], "elements": "Si O O O O Si Si O O O Si O Si O O Si Si O Si Si O O O O O O O Si O O Si O O O O O O O Si O Si Si O O Si O Si O O O O Si O O O O Si O O O Si O O Si O O Si O O Si Si Si O Hf Hf O O O O O O O O Hf O Hf O O O O O Hf O Hf O Hf O O O O O Hf Hf O O Hf Hf O O O O O Hf Hf O O O O Hf Hf O O O O Hf Hf O O O O Hf Hf O O Hf Hf O Hf Hf O O O Hf O O O O Sr O In Sr Sr Sr O Sr In Sr O O O O", "tags": "00000101101101110010101010110010110000110110010101101101111000011010010022122212111111222121212112212111221211122211112212211211122222211221221111111111111111111", "positions_angstrom": [[2.89, 8.423, 5.824], [7.888, 6.806, 6.172], [8.286, 2.009, 7.15], [9.665, 8.575, 5.676], [4.387, 8.602, 5.249], [9.987, 2.442, 12.667], [6.776, 9.222, 8.705], [4.236, 3.382, 9.887], [8.618, 2.731, 13.423], [8.072, 8.752, 7.842], [0.831, 10.265, 13.719], [10.001, 5.041, 10.707], [1.938, 3.24, 6.891], [6.9, 10.325, 9.813], [8.86, 6.812, 13.681], [9.103, 6.175, 9.917], [1.843, 8.073, 8.365], [3.144, 2.26, 6.411], [7.869, 7.271, 14.953], [1.388, 6.0, 6.366], [6.375, 2.114, 10.635], [4.971, 0.527, 5.659], [4.083, 8.702, 13.496], [1.742, 9.541, 5.467], [7.668, 6.157, 10.746], [8.966, 5.626, 8.36], [9.736, 7.612, 10.329], [6.194, 6.958, 10.66], [0.643, 9.047, 7.824], [0.4, 2.81, 6.587], [0.51, 1.386, 10.11], [2.182, 4.626, 6.128], [3.636, 9.763, 11.161], [5.22, 5.783, 11.067], [7.006, 9.18, 5.414], [5.868, 2.868, 6.103], [1.496, 6.551, 7.897], [10.315, 5.756, 6.068], [2.078, 9.421, 10.983], [6.256, 7.774, 9.288], [8.16, 8.385, 6.247], [6.899, 0.635, 11.223], [8.221, 0.391, 12.029], [10.125, 0.452, 6.196], [8.85, 5.644, 6.737], [1.969, 2.05, 10.439], [0.329, 9.528, 6.286], [2.086, 8.135, 9.972], [4.987, 1.571, 8.162], [9.964, 2.172, 11.051], [6.957, 8.545, 14.766], [9.874, 1.693, 7.168], [0.917, 10.356, 10.404], [5.709, 0.197, 12.33], [2.157, 7.042, 5.389], [5.897, 8.178, 11.732], [4.833, 9.314, 12.244], [2.15, 4.625, 10.954], [7.3, 5.728, 15.211], [5.635, 9.435, 7.579], [4.702, 1.822, 6.57], [6.578, 3.609, 8.464], [3.113, 8.473, 7.441], [0.74, 4.968, 11.752], [1.408, 9.205, 12.509], [1.97, 3.516, 8.476], [2.633, 3.429, 9.936], [10.328, 1.296, 8.653], [8.047, 4.34, 6.273], [5.553, 2.635, 9.3], [7.188, 3.207, 6.995], [5.518, 9.542, 5.965], [3.524, 1.933, 21.924], [0.024, 0.462, 23.317], [1.63, 7.384, 18.28], [7.02, 1.932, 21.928], [5.269, 4.42, 23.694], [5.275, 6.861, 23.744], [3.516, 8.315, 18.189], [5.276, 9.669, 23.69], [4.934, 4.858, 14.009], [4.648, 6.405, 16.69], [8.734, 8.523, 20.097], [3.608, 9.978, 19.456], [7.056, 0.761, 17.885], [0.028, 4.506, 19.484], [0.021, 4.46, 21.737], [0.018, 7.184, 21.931], [0.029, 9.711, 21.732], [3.624, 3.226, 18.001], [1.777, 9.666, 23.688], [5.381, 7.213, 18.413], [3.521, 4.461, 21.738], [3.507, 4.304, 19.633], [0.022, 1.935, 21.93], [7.049, 4.593, 19.608], [7.066, 5.998, 18.054], [3.522, 7.181, 21.934], [8.77, 4.42, 23.692], [10.332, 3.291, 17.874], [7.026, 7.18, 21.925], [8.753, 1.957, 18.236], [0.078, 9.946, 19.73], [10.406, 8.647, 18.199], [1.776, 1.608, 23.74], [3.525, 0.462, 23.315], [5.58, 4.858, 15.81], [8.768, 6.864, 23.751], [7.184, 3.283, 18.113], [9.941, 9.429, 14.036], [8.796, 5.745, 19.872], [3.528, 9.706, 21.733], [7.022, 5.714, 23.321], [8.77, 3.05, 22.219], [5.351, 3.217, 20.021], [6.99, 8.507, 18.154], [1.013, 6.326, 12.588], [5.276, 0.587, 19.755], [7.021, 0.464, 23.319], [8.772, 8.3, 22.216], [5.552, 2.901, 16.174], [1.77, 4.416, 23.692], [8.776, 9.673, 23.684], [5.115, 5.703, 19.654], [8.698, 7.22, 18.47], [1.772, 8.297, 22.216], [1.738, 0.431, 19.276], [2.133, 5.678, 19.107], [10.427, 6.068, 18.012], [5.27, 1.613, 23.747], [5.271, 3.052, 22.219], [5.275, 8.298, 22.217], [1.766, 6.859, 23.746], [7.023, 9.71, 21.736], [0.017, 5.712, 23.322], [5.339, 2.024, 18.029], [1.704, 3.358, 20.125], [1.773, 3.05, 22.216], [3.519, 5.712, 23.324], [1.462, 7.659, 16.244], [8.77, 1.613, 23.746], [7.023, 4.458, 21.737], [6.995, 9.972, 19.557], [9.853, 0.666, 16.938], [0.429, 3.812, 12.86], [8.952, 7.534, 16.216], [0.471, 1.252, 13.243], [6.984, 4.509, 12.635], [5.277, 8.568, 20.064], [10.414, 9.248, 16.185], [1.79, 1.761, 17.249], [3.715, 8.981, 15.813], [10.462, 5.696, 15.536], [8.851, 3.232, 20.047], [7.686, 0.348, 14.349], [9.994, 7.882, 12.364], [3.618, 6.299, 12.695], [3.955, 0.453, 17.593], [1.668, 10.306, 15.088], [1.67, 8.465, 20.079], [8.886, 0.57, 19.701]]}, "structure_after_r2SCAN": {"cell_angstrom": [10.5, 10.5, 29.0], "elements": "Si O O O O Si Si O O O Si O Si O O Si Si O Si Si O O O O O O O Si O O Si O O O O O O O Si O Si Si O O Si O Si O O O O Si O O O O Si O O O Si O O Si O O Si O O Si Si Si O Hf Hf O O O O O O O O Hf O Hf O O O O O Hf O Hf O Hf O O O O O Hf Hf O O Hf Hf O O O O O Hf Hf O O O O Hf Hf O O O O Hf Hf O O O O Hf Hf O O Hf Hf O Hf Hf O O O Hf O O O O Sr O In Sr Sr Sr O Sr In Sr O O O O", "tags": "00000101101101110010101010110010110000110110010101101101111000011010010022122212111111222121212112212111221211122211112212211211122222211221221111111111111111111", "positions_angstrom": [[2.89, 8.423, 5.824], [7.888, 6.806, 6.172], [8.286, 2.009, 7.15], [9.665, 8.575, 5.676], [4.387, 8.602, 5.249], [9.967, 2.266, 12.67], [6.776, 9.222, 8.705], [4.232, 3.398, 9.869], [8.814, 2.915, 13.549], [8.072, 8.752, 7.842], [0.749, 10.026, 13.627], [9.949, 4.895, 10.703], [1.938, 3.24, 6.891], [7.001, 10.299, 9.856], [8.509, 6.412, 13.332], [9.074, 6.067, 9.918], [1.843, 8.073, 8.365], [3.144, 2.26, 6.411], [7.661, 6.699, 14.733], [1.388, 6.0, 6.366], [6.292, 2.079, 10.637], [4.971, 0.527, 5.659], [4.033, 8.356, 13.206], [1.742, 9.541, 5.467], [7.592, 5.994, 10.615], [8.966, 5.626, 8.36], [9.683, 7.495, 10.352], [6.2, 6.915, 10.62], [0.643, 9.047, 7.824], [0.4, 2.81, 6.587], [0.526, 1.32, 10.098], [2.182, 4.626, 6.128], [3.66, 9.645, 10.996], [5.145, 5.838, 11.098], [7.006, 9.18, 5.414], [5.868, 2.868, 6.103], [1.496, 6.551, 7.897], [10.315, 5.756, 6.068], [2.088, 9.31, 10.937], [6.241, 7.756, 9.248], [8.16, 8.385, 6.247], [6.816, 0.616, 11.284], [8.02, 0.693, 12.29], [10.125, 0.452, 6.196], [8.85, 5.644, 6.737], [1.95, 2.048, 10.441], [0.329, 9.528, 6.286], [2.038, 8.02, 9.957], [4.987, 1.571, 8.162], [9.918, 1.974, 11.065], [6.668, 7.936, 14.741], [9.874, 1.693, 7.168], [1.005, 10.309, 10.318], [5.598, 0.05, 12.286], [2.157, 7.042, 5.389], [6.087, 8.185, 11.651], [4.823, 9.124, 12.072], [2.142, 4.612, 10.914], [7.173, 5.104, 14.942], [5.635, 9.435, 7.579], [4.702, 1.822, 6.57], [6.578, 3.609, 8.464], [3.113, 8.473, 7.441], [0.715, 4.801, 11.721], [1.398, 9.086, 12.413], [1.97, 3.516, 8.476], [2.629, 3.411, 9.925], [10.328, 1.296, 8.653], [8.047, 4.34, 6.273], [5.538, 2.635, 9.288], [7.188, 3.207, 6.995], [5.518, 9.542, 5.965], [3.58, 1.092, 21.452], [0.079, -0.378, 22.845], [1.683, 6.622, 17.804], [7.075, 1.091, 21.456], [5.324, 3.579, 23.222], [5.33, 6.02, 23.273], [3.595, 7.57, 17.746], [5.331, 8.828, 23.218], [4.896, 4.098, 13.786], [4.585, 5.436, 16.402], [8.767, 7.738, 19.653], [3.648, 9.17, 19.07], [7.134, 0.003, 17.406], [0.113, 3.777, 19.016], [0.076, 3.619, 21.265], [0.074, 6.343, 21.46], [0.085, 8.87, 21.261], [3.895, 2.697, 17.362], [1.832, 8.826, 23.216], [5.418, 6.426, 17.97], [3.577, 3.62, 21.266], [3.579, 3.569, 19.149], [0.077, 1.094, 21.459], [7.102, 3.83, 19.171], [7.119, 5.236, 17.654], [3.578, 6.34, 21.462], [8.825, 3.579, 23.22], [10.305, 2.615, 17.402], [7.082, 6.339, 21.454], [8.789, 1.219, 17.883], [0.107, 9.196, 19.262], [10.446, 7.841, 17.823], [1.832, 0.767, 23.268], [3.58, -0.379, 22.843], [5.564, 3.905, 15.55], [8.824, 6.023, 23.28], [7.202, 2.572, 17.618], [9.859, 9.13, 13.855], [8.874, 4.952, 19.428], [3.584, 8.865, 21.261], [7.078, 4.873, 22.849], [8.826, 2.209, 21.747], [5.38, 2.398, 19.545], [7.025, 7.736, 17.72], [0.926, 6.11, 12.635], [5.354, -0.217, 19.3], [7.076, -0.376, 22.848], [8.827, 7.459, 21.744], [5.754, 1.819, 15.615], [1.825, 3.575, 23.221], [8.832, 8.832, 23.213], [5.181, 4.93, 19.252], [8.748, 6.46, 18.052], [1.827, 7.456, 21.744], [1.804, -0.348, 18.922], [2.143, 4.894, 18.683], [10.474, 5.319, 17.535], [5.325, 0.772, 23.275], [5.327, 2.211, 21.747], [5.33, 7.457, 21.746], [1.821, 6.018, 23.274], [7.078, 8.869, 21.264], [0.073, 4.871, 22.85], [5.402, 1.226, 17.633], [1.802, 2.532, 19.578], [1.828, 2.209, 21.745], [3.575, 4.871, 22.852], [1.571, 7.146, 15.839], [8.826, 0.772, 23.274], [7.079, 3.617, 21.266], [7.055, 9.168, 19.132], [10.007, -0.12, 16.858], [0.571, 3.553, 12.748], [8.913, 6.873, 15.848], [0.361, 1.044, 13.298], [6.953, 4.232, 12.395], [5.324, 7.76, 19.626], [10.441, 8.536, 15.857], [1.828, 1.141, 16.981], [3.666, 8.547, 15.504], [9.864, 4.588, 15.131], [8.883, 2.447, 19.594], [7.152, -0.064, 14.551], [9.922, 7.569, 12.384], [3.575, 5.903, 12.833], [3.946, -0.213, 17.232], [1.627, 9.941, 14.956], [1.743, 7.675, 19.604], [8.88, -0.2, 19.351]]}, "run_times": ["melt and quench of 2 cells with the learned potential PET-MAD, 64 runs (161 atoms): 3,834 to 8,552 s each on 4 vCPUs (AMD EPYC).", "r²SCAN relaxation, 128 runs (161 atoms): 103 to 1,333 s each on 16 vCPUs (AMD EPYC, Intel Xeon).", "HSE06 single point, 4 runs (161 atoms): 414 to 574 s each on 16 vCPUs (AMD EPYC)."]}